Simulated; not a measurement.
{"formula": "MoI2", "space_group": "Cmce", "property": "relaxed structure and ground state", "method": {"name": "PBE+D3", "program": "dft", "in_general": "The crystal is relaxed with density functional theory in a plane-wave PAW code, using PBE+D3, with spin. That is PBE, a GGA functional, with the D3(BJ) correction for dispersion forces. DFT starts from a learned potential's guess (PET-MAD or PET-OMat) where that lies near the starting structure, and from the starting structure too where the guess goes far. A few collinear magnetic orders are tried wherever a moment survives, and the relaxation keeps the starting symmetry unless such an order lowers it. All this is at 0 K, for perfectly ordered crystals, without zero-point energy, spin–orbit coupling or a Hubbard U.", "caveats": ["Spin–orbit coupling, which is left out, may narrow this gap. In our tests on 207 iodides, pooled over methods from PBE and r²SCAN to hybrids and G₀W₀, it took 0.2 eV off the gap in the median, and up to 0.5."]}, "structure": {"cell": {"a": 15.589, "b": 12.528, "c": 12.523}, "sites": [["Mo", "8d", 0.1208, 0, 0], ["Mo", "8f", 0, 0.065, 0.1363], ["Mo", "8f", 0, 0.1364, 0.9353], ["I", "8d", 0.3012, 0, 0], ["I", "8f", 0, 0.1494, 0.3507], ["I", "16g", 0.1254, 0.0749, 0.7903], ["I", "16g", 0.1263, 0.2094, 0.0748]], "relaxed_in": "PBE+D3", "starting_structure": "a measured one from the Crystallography Open Database", "before_relaxation": {"space_group": "Cmce", "cell": {"a": 15.803, "b": 12.562, "c": 12.562}, "sites": [["Mo", "8d", 0.1193, 0, 0], ["Mo", "8f", 0, 0.0654, 0.1356], ["Mo", "8f", 0, 0.1357, 0.9347], ["I", "8d", 0.2968, 0, 0], ["I", "8f", 0, 0.1505, 0.3492], ["I", "16g", 0.1233, 0.0736, 0.7915], ["I", "16g", 0.1237, 0.2086, 0.0733]]}}, "values": {"volume_Å3_per_atom": 33.97, "density_g_per_cm3": 5.7, "formation_energy_eV_per_atom": -0.306, "band_gap_eV": 1.64, "least_direct_gap_eV": 1.65, "magnetic_order": "none"}, "measured": ["Measured at an unlisted temperature: a = 15.803 Å, b = 12.562 Å and c = 12.562 Å (Zhurnal Neorganicheskoi Khimii 26, 1964, 1981; COD 1529547). The relaxed volume is 1.9% smaller. In the measured cell, the relaxed fractional coordinates put every atom within 0.07 Å of its measured place."], "notes_on_the_results": {"notes": ["Relaxed MoI₂: space group Cmce, 36 atoms in the primitive cell, 33.97 Å³ per atom, 5.70 g/cm³", "Neighbours: Mo1, Mo2 and Mo3 have 4 Mo at 2.67 to 2.68 Å and 5 I at 2.78 to 2.89 Å. I1 has 1 Mo at 2.81 Å. I2 has 2 Mo at 2.88 and 2.89 Å (133° apart). I3 and I4 have 3 Mo at 2.78 to 2.79 Å.", "The strongest bonds, judged by their lengths, form layers, and the shortest contact between those is I–I at 3.93 Å.", "DFT ends in this structure both from the starting structure and from a learned potential's guess.", "Formation energy: −0.306 eV per atom, from bcc Mo (space group Im-3m) and solid I₂ (space group Cmce).", "Magnetism: no moments survive from a start with parallel spins.", "Band gap (PBE+D3): 1.64 eV, indirect, from a point near k = (0, 0.5, 0.33) to the zone-boundary point k = (0.5, 0.5, 0.5). At their nearest, the two edges' k-points lie 0.22 Å⁻¹ apart. The least direct gap is 1.65 eV, at a point near k = (0, 0.5, 0.33). Spin–orbit coupling, which is left out, may narrow this gap. In our tests on 207 iodides, pooled over methods from PBE and r²SCAN to hybrids and G₀W₀, it took 0.2 eV off the gap in the median, and up to 0.5. Here k is in the reciprocal axes of the conventional cell."]}, "run_times": {"this_calculation": ["The learned potential PET-MAD, first guess at the structure, which DFT may not use (36 atoms): 13 s on 4 vCPUs (Intel Xeon).", "PBE+D3 single point, 2 runs (36 atoms, 8 k-points, spin-polarised): 3.0 to 3.2 min each on 4 vCPUs (Intel Xeon).", "PBE+D3 relaxation, 3 runs (36 atoms): from 10 s (8 k-points, 5 steps) to 38 s (8 k-points, 7 steps) on 16 vCPUs, summing to 74 s.", "PBE+D3 single point with band energies, 3 runs (36 atoms, 8 k-points): from 15 s (bands at 11 k-points) to 82 s (bands at 28 k-points) on 16 vCPUs (AMD EPYC), summing to 2.1 min.", "s-dftd3, D3 dispersion energies at several volumes (36 atoms): 1 s on 4 vCPUs (Intel Xeon).", "Together these used 79 vCPU-minutes."]}}